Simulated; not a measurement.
{"formula": "Ca7TeBr12", "space_group": "R-3", "property": "orbital make-up of the electronic states", "method": {"name": "r²SCAN+rVV10, with Löwdin's projections of the states", "program": "our DFT code", "known_error": "In our tests on 61 crystals, our DFT code and VASP agreed within 0.05 eV on a centre and 1 point on a share nine times in ten, but another choice of orbitals often changes a share by 10 to 60% of itself, and typically moves a centre by 0.1 eV, or by 0.3 for an early metal's d and 0.7 for a metal's p."}, "notes": ["Our DFT code projects the states on free atoms' orbitals, made orthogonal by Löwdin's method, and our own script averages over energy, so counts and shares are approximate.", "A shell's centre is the mean energy of the middle 80% of its filled states, over all its element's atoms, and its marks are the means around their 10% and 90% points. Its count includes its share of the bonds, so a formally empty shell has one too.", "Energies are from the valence-band top, and states are counted down to −17 eV. A shell may have gaps between its marks, so its centre is a mean and needn't be a level. Weight in a distant band can pull a mark far out, and the centre too.", "The shares of the highest filled and the lowest empty state are means over any states that are degenerate with them. Those within 0.3 eV can differ, since a flatter band nearby can outweigh that state.", "The rest of the states lies in shells that aren't named, such as most elements' outer s, or in no orbital, as between the atoms. Most metals' empty p shells aren't projected on, so their neighbours' counts and shares take in part of that weight.", "The empty d shell of Ca is projected on for the shares, and not for the counts.", "The d shell of Ca is wide enough to take in part of the neighbours' states, so its weight in the filled states can be too high.", "These states are calculated without spin–orbit coupling, which would split Br 4p and Te 5p.", "The remaining notes are on the crystal's structure and ground state.", "The gap of a halide in r²SCAN+rVV10 is typically 25 to 35% too narrow, by our tests.", "With spin–orbit coupling a gap in r²SCAN+rVV10 is usually too narrow, so it needn't be nearer the real one than the gap without."], "structure": {"cell": {"a": 15.106, "c": 10.263}, "sites": [["Ca", "3a", 0, 0, 0], ["Ca", "18f", 0.0446, 0.185, 0.3235], ["Te", "3b", 0, 0, 0.5], ["Br", "18f", 0.0318, 0.5855, 0.1606], ["Br", "18f", 0.0433, 0.1708, 0.8331]], "relaxed_in": "r²SCAN+rVV10", "starting_structure": "a calculated one from the Alexandria database"}, "values": {"filled_shells": {"Te 5s": {"electrons_per_atom": 1.8, "centre_eV": -9.06, "lower_mark_eV": -9.1, "upper_mark_eV": -9.0}, "Te 5p": {"electrons_per_atom": 5.4, "centre_eV": -0.4, "lower_mark_eV": -2.3, "upper_mark_eV": -0.1}, "Br 4p": {"electrons_per_atom": 5.7, "centre_eV": -1.76, "lower_mark_eV": -2.6, "upper_mark_eV": -1.0}}, "shares_within_0.3_eV_of_the_valence_band_top_percent": {"Te 5p": 64, "Br 4p": 24, "Ca 3d": 10, "the rest": 2}, "shares_within_0.3_eV_of_the_conduction_band_bottom_percent": {"Ca 3d": 87, "Br 4p": 4, "the rest": 9}, "shares_of_the_highest_filled_state_percent": {"Te 5p": 64, "Br 4p": 29, "Ca 3d": 6, "the rest": 2}, "shares_of_the_lowest_empty_state_percent": {"Ca 3d": 87, "Br 4p": 4, "the rest": 9}}, "ground_state": {"method": "r²SCAN+rVV10", "program": "our DFT code", "energy_above_hull_meV_per_atom": 28, "magnetic_order": "none"}, "run_times": {"this_property": ["Our DFT code, r²SCAN+rVV10 single point with density of states, 2 runs (20 atoms, 3×3×3 k-mesh, 7×7×7 k-mesh for the density of states): 24 to 44 s each on 16 vCPUs.", "Of these, the runs added for the analysis of the shells (methods run: r²SCAN+rVV10) used 12 vCPU-minutes.", "Of these, the runs added for the analysis of the band edges (methods run: r²SCAN+rVV10) used 6.4 vCPU-minutes.", "A calculation may also rest on runs that weren't added for it."]}}